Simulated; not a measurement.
{"film": "amorphous In–Ga oxide (In:Ga = 1:2)", "defect": "an oxygen vacancy", "method": "Plane-wave PAW DFT in VASP 6.6.1, with the potentials In_d, Ga_d_GW, Zn, O and H, at 450 eV, in a periodic amorphous cell of about 72 metal atoms, made self-consistent at the one k-point (¼, ¼, ¼). Each run begins with a rough one in PBEsol, which in a charged cell gives a BRMIX warning, as it starts from neutral atoms. Every run is a single point at a structure that r²SCAN relaxed in our DFT code, in a cell that a learned potential had quenched. A defect's structure is a minimum from a search about one site. It needn't be the lowest there, nor its charge the stable one. The cell has one defect for about 100 O, and a uniform background cancels any charge. Its O are matched to the perfect film's by the least movement, which also names any vacant site, and a distance from the defect is from the nearest of that site and its H. r²SCAN and LAK are meta-GGAs, and HSE06 is a screened hybrid. A shift is a core electron's binding energy, as XPS sees it, less its element's mean in the perfect cell. An initial-state shift has no hole, and is that of the depth of r²SCAN's 1s level, for the metals too. A shift with the hole comes from the cost in total energy of taking an electron from one atom's O 1s, In 3d, Ga 2p or Zn 2p shell and out of the cell, while the valence electrons relax, without spin, and the atoms and the other core electrons are held. That cost less the 1s level's depth is set against its mean over eight O, or two atoms of that metal, drawn at random from the perfect cell, and the difference is added to the initial-state shift. A defect's cell is aligned with the perfect one on the levels of the half of the atoms that lie furthest from the defect. The atoms described are any hydroxyl's O, the nearest metal to any H on metal and, where electrons are trapped, the nearby metal or pair of metals whose spheres gain most s electrons in r²SCAN. Beside an H, those must also match the metals that hold the electrons in our DFT code. If that leaves no O or no metal, the most changed one is added, which is that within 4 Å whose 1s level the defect moves most, up or down. In, Ga and Zn count as bonded to O within 2.65, 2.35 and 2.5 Å, and to H within 2.45, 2.2 and 2.25, and H to O within 1.3.", "film's_making": "The film is modelled by 8 cubic, periodic and stoichiometric cells of 180 atoms, with no surface and no hydrogen of their own. A learned potential cooled each from a melt, at 10 K/ps from 1,900 to 700 K, at no pressure. r²SCAN relaxed the cells to zero pressure, though a cube keeps a shear stress of about 1 GPa, and aged them: it put a vacancy (neutral, and +2) or a proton at each O, or a hydride beside each metal atom, relaxed, undid that and relaxed again, and kept any form that was over 0.04 eV lower with no O–O or metal–metal bond. A wider search can still find lower ones. A sputtered or ALD film isn't made so, and its structure may differ.", "known_errors": "An initial-state shift can have the wrong sign beside a defect: in our first 450 or so defects, r²SCAN's hole added 0.4 to 1.0 eV at a hydroxyl, and took 0.3 to 1.0 eV from a metal with trapped electrons, 0.2 ± 0.1 from a hydride's metal and 0.1 ± 0.2 from an O beside a vacancy. Beside a charged defect that was alone, with no free carriers, the shifts would be roughly 0.2 eV higher for each positive charge and lower for each negative one, which can be 100% of them, and that isn't added. The few drawn atoms leave the zero of the shifts with a hole unsure by about 0.04 eV, or 8% of a shift of 0.5 eV. In five defects' cells, a cutoff of 600 eV or four k-points moved r²SCAN's shifts by at most 0.01 eV, or 2% of their mean size. Between gases, such shifts were within about 5% of those of PySCF with all electrons, though each metal had only two or three gases. No larger cell was tried, and no second code has repeated a film.", "lab_check": "Against hydroxyls' measured O 1s shifts in eight crystalline hydroxides and oxyhydroxides, r²SCAN's were 14% (0.16 eV) off on average, mostly too small, which passes our bar of 25%. LAK's and HSE06's were 12% off. In amorphous InGaZnO₄, ZnGa₂O₄ and ZnAl₂O₄, seven separations of O 1s from a metal's line, less the same in that metal's own oxide, were 92% (0.23 eV) off in r²SCAN, which misses that bar, though the sources themselves scatter by 0.1 to 0.3 eV. The shifts of metal–metal bonds in GaSe and InSe had the right sign and were 33% too small, but are too few for a test. No shift at a vacancy or a hydride was checked.", "series": "XPS shifts: oxygen vacancies in amorphous In–Ga oxide (In:Ga = 1:2)", "cell": {"name": "cell 2, site 131", "atoms_with_no_defect": "In24 Ga48 O108", "side_Å": 13.1, "film's_density_g/cm³": 5.82}, "charge": "0", "metals_about_the_vacant_site_in_the_perfect_film": "In2Ga2", "atoms_within_4_Å_of_the_defect_or_described_below,_by_their_numbers_in_this_cell,_xyz_in_Å": "the vacant site: 0.00 0.00 0.00; Ga 37: 0.58 0.60 1.23; In 3: 1.52 -0.37 -1.09; In 14: -0.92 -2.10 0.22; Ga 40: -1.40 0.76 -1.89; O 80: 0.09 -0.02 -2.71; O 176: -1.88 -1.34 -1.46; O 146: -2.57 0.84 -0.45; O 101: -0.76 0.49 2.60; O 93: 0.47 2.48 1.24; O 76: -0.26 2.31 -1.63; O 155: 0.96 -2.64 -0.66; O 169: 2.06 0.16 2.30; O 128: -0.33 -2.27 2.17; O 78: 2.48 1.50 -1.69; Ga 64: -0.37 3.35 -0.10; O 77: 3.23 -1.23 0.03; O 106: -2.93 -1.86 0.96; Ga 38: -1.40 -1.12 3.21; Ga 71: -3.57 -0.84 -0.48; Ga 45: 2.52 -3.02 0.36; Ga 59: -3.24 2.29 0.43; O 166: 2.74 -1.08 -2.69", "atoms": [{"line": "O 1s of atom 176", "is": "the most changed O within 4 Å", "neighbours_(and_how_many_O_each_metal_has)": "Ga at 2.02 Å (5 O), In at 2.07 Å (5 O), In at 2.11 Å (5 O), Ga at 2.20 Å (5 O)", "from_the_defect_Å": 2.73, "in_the_perfect_film": "Ga at 2.03 Å (5 O), In at 2.08 Å (5 O), In at 2.11 Å (6 O), Ga at 2.12 Å (6 O)", "moved_from_there_Å": 0.02, "initial-state_shift_in_r²SCAN_eV": -0.17, "of_which_the_change_from_the_perfect_film_eV": 0.28, "shift_with_the_hole_eV": {"r²SCAN": -0.45, "LAK": -0.49, "HSE06": -0.45}}, {"line": "Ga 2p of atom 37", "is": "a metal with a share of the trapped electrons", "neighbours": "O at 1.88, 1.88 and 1.92 Å; nearest metal In at 2.68 Å", "from_the_defect_Å": 1.49, "in_the_perfect_film": "O at 1.83, 1.83, 1.85 and 1.87 Å; nearest metal In at 3.00 Å", "moved_from_there_Å": 0.38, "s_electrons_gained_in_r²SCAN": 0.09, "initial-state_shift_in_r²SCAN_eV": -0.25, "of_which_the_change_from_the_perfect_film_eV": 0.05, "shift_with_the_hole_eV": {"r²SCAN": -0.75, "LAK": -0.82, "HSE06": -0.79}}, {"line": "In 3d of atom 3", "is": "a metal with a share of the trapped electrons", "neighbours": "O at 2.14, 2.18, 2.19, 2.22 and 2.38 Å; nearest metal Ga at 2.68 Å", "from_the_defect_Å": 1.9, "in_the_perfect_film": "O at 2.09, 2.12, 2.14, 2.15, 2.18 and 2.28 Å; nearest metal Ga at 3.09 Å", "moved_from_there_Å": 0.26, "s_electrons_gained_in_r²SCAN": 0.08, "initial-state_shift_in_r²SCAN_eV": -0.26, "of_which_the_change_from_the_perfect_film_eV": 0.33, "shift_with_the_hole_eV": {"r²SCAN": -0.64, "LAK": -0.67, "HSE06": -0.72}}], "other_atoms_within_4_Å": {"columns": "the atom (and its neighbours), its distance from the defect in Å, its initial-state shift in r²SCAN, and the change in that from the perfect film, in eV", "rows": ["In 14 (5 O, was 6 O) 2.30 -0.27 0.44", "Ga 40 (5 O, was 6 O) 2.47 -0.24 0.16", "O 80 (InGa2) 2.71 -0.38 0.28", "O 146 (Ga3) 2.74 0.26 0.28", "O 101 (InGa2) 2.75 -0.07 -0.07", "O 93 (InGa2, was Ga2) 2.81 -0.55 -0.24", "O 76 (Ga3) 2.84 -0.34 0.07", "O 155 (In2Ga2) 2.89 -0.17 -0.01", "O 169 (InGa2) 3.09 -0.49 -0.21", "O 128 (In2Ga) 3.15 -0.25 0.19", "O 78 (In3Ga) 3.35 -0.38 0.00", "Ga 64 (4 O) 3.37 -0.47 -0.04", "O 77 (InGa2) 3.46 -0.47 -0.07", "O 106 (In2Ga) 3.60 -0.40 0.18", "Ga 38 (4 O) 3.68 0.10 0.02", "Ga 71 (5 O) 3.70 -0.23 0.17", "Ga 45 (5 O) 3.95 -0.15 -0.06", "Ga 59 (4 O) 3.99 -0.03 0.10", "O 166 (In2Ga) 3.99 -0.31 -0.13"]}, "initial-state_shifts_in_r²SCAN_of_the_cell's_107_O": {"mean_change_from_the_perfect_film_of_the_13_within_4_Å_eV": 0.04, "greatest_eV": {"here": 0.85, "at_the_same_sites_in_the_perfect_film": 0.82}, "number_over_+0.8_eV": {"here": 2, "at_the_same_sites_in_the_perfect_film": 1}}, "mean_seconds_for_one_hole_on_16_vCPUs,_with_the_last_two_starting_from_r²SCAN's_orbitals": {"the start in PBEsol": 313, "r²SCAN": 513, "LAK": 676, "HSE06": 3008}, "run_times": ["r²SCAN ground state, with core levels and field gradients, in VASP, 2 runs (179 to 180 atoms): 766 to 780 s each on 16 vCPUs (AMD EPYC).", "single points with a core hole in r²SCAN, then LAK, then HSE06, in VASP, 3 runs (179 atoms): 3,959 to 5,613 s each on 16 vCPUs (AMD EPYC, Intel Xeon).", "LAK ground state, with core levels and field gradients, in VASP (179 atoms): 739 s on 16 vCPUs (AMD EPYC).", "HSE06 ground state, with core levels and field gradients, in VASP (179 atoms): 3,082 s on 16 vCPUs (AMD EPYC)."]}